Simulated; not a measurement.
{"subject": "Diffusion of one Mo adatom on α-cristobalite SiO₂(101) with 4.9 Si–CH₃ per nm²", "series": ["Adatoms on α-cristobalite SiO₂(101) with 4.9 Si–CH₃ per nm², in which the adatom changes"], "substrate": "The cell has C₈H₃₂O₅₆Si₃₂ and one adatom, in 12.86 × 12.86 Å at 99°, and is 24.8 Å high. The slab was cut from the bulk crystal, with two sheets of tetrahedra. Its lowest layers are held at the bulk's places, and their cut bonds are capped with H. Its top was annealed with the learned potential PET-MAD-S 1.6, and r²SCAN+rVV10 then chose among several forms. Its lattice constants are r²SCAN+rVV10's. The clean slab was relaxed in each semilocal method, also from one random shake, which found nothing lower by over 0.02 eV.", "method": {"r²SCAN+rVV10": "Plane-wave PAW in the DFT code, with a cutoff of 570 eV (the middle of a smooth one), 2 × 2 k-points centred on Γ, Gaussian smearing of 0.01 eV extrapolated to zero, and a dipole correction. Spin is collinear, with a free moment. Each site and saddle is converged to 0.03 eV/Å on DFT's own forces, and each saddle's DFT curvature along its path is negative or nearly zero, unless a doubt says otherwise. Forces had an SCF tolerance of 1e-6 eV an atom, which is looser than the default. Each energy had the default, and the program's search for lower electronic states.", "rev-vdW-DF2": "Converged in the same way in the same cell, with a cutoff of 510 eV. Its points began at r²SCAN+rVV10's, and it had no search of its own for other sites or paths.", "PBEsol": "Converged in the same way in the same cell, with a cutoff of 510 eV. Its points began at r²SCAN+rVV10's, and it had no search of its own for other sites or paths.", "HSE06+D3(BJ)": "Single points on r²SCAN+rVV10's structures, at 510 eV, with the search for lower electronic states. D3 has its published weights, under which its coefficients can jump along a path, so the barriers are HSE06's without it. Only each route's highest saddle was repeated.", "search": "The learned potential PET-MAD-S v1.6.0, corrected to this case's 384 r²SCAN+rVV10 points, proposed the structures. From 27 unlike places it found 66 sites and traced 72 paths between sites. Exchange with the surface's atoms isn't covered. Those counts may include copies that differ only by a turn of a methyl group. Every energy here is DFT's, but which sites a saddle joins, and the stability of each point in other directions, rest on that corrected potential. Two uncorrected potentials also relaxed starts on and between the surface's caps. DFT tried 4 proposals of theirs, which gave no site under the lowest until then. Routes that stop at a minimum beneath the surface weren't sought.", "left_out": "The energies have no zero-point or thermal part, and no spin–orbit coupling. The cell is neutral, and the surface has no defects but those named."}, "known_errors": ["Against 87 measured barriers on flat faces, mostly of metals, r²SCAN+rVV10's median error is 26% (0.08 eV), more often too high than too low, which misses our mark of 20%. Between cases that share an adatom or a substrate and differ by over 0.1 eV, it has the right order in 169 of 186 pairs, with a mean error of 47% of the mean difference. The measurements have errors too, and those of different laboratories sometimes differ severalfold. Only 9 of them aren't on metals (Ge(001), Si(001), TiO2(110), graphene), and there the median error is 31% (0.09 eV), or 26% in PBEsol.", "Against 26 measured adsorption energies of metal atoms, nearly all on metals, r²SCAN+rVV10's median error is 26% (0.53 eV; always guessing the measured median gives 15%), and it binds too strongly in 21. That misses our mark of 10%.", "A harder search from other starts, begun on another potential, was made for 19 random cases of this sort (4 slower ones, on the less symmetric faces above all, had not ended, and may do worse). It changed 1 of 18 barriers by over 0.03 eV (+0.12 eV), and 3 more had a value in only one of the searches. Rearranged structures are only met by chance, and it met one over 0.1 eV below the usual search's lowest in 4 of those cases. In one its lowest site was 0.1 eV (3%) lower.", "Thicker or wider slabs of this sort weren't tried with an adatom."], "meanings": "An adsorption energy is from the clean slab and the free atom, and is negative where the atom binds. A barrier for hopping is the highest saddle on the lowest route that was found from the adatom's lowest site to a copy of it, less that site's energy. A structure counts as rearranged, and not as a site, if an atom of the slab has left its place, or if the adatom lies over 2 Å below where it would touch the slab from above (by covalent radii). The capping C isn't counted in that height, so a site may lie between the caps or under them. At a site no such C has come off the slab. Hydrogen isn't counted in that height, and at a site the hydrogens may have turned, and one may have left its atom, by up to 4.2 Å.", "doubts": ["Some of these results are doubtful; see the notes after them."], "energies_eV": {"adsorption energy": {"r²SCAN+rVV10": -0.853, "rev-vdW-DF2": -1.083, "PBEsol": -1.145, "HSE06+D3(BJ)": -0.928}, "adsorption energy in the rearranged structure": {"r²SCAN+rVV10": -1.002}}, "not_found": ["r²SCAN+rVV10 has no barrier for hopping in the easiest direction, as its search ended at its limit of paths or time with no route for that."], "agreement_between_methods": ["The adsorption energy spans 0.292 eV among these 4 methods, or 29% of their mean size.", "They agree on the sign of each energy that more than one of them gives."], "sites_and_saddles_in_r²SCAN+rVV10": {"lowest site": {"nearest_neighbours_A": "1 H at 1.75, 1 C at 2.17, 1 O at 2.37, 1 H at 2.71, 1 H at 2.79, 1 H at 2.81, 1 Si at 2.95", "height_over_the_clean_slab's_outermost_atom_A": -0.41, "most_displaced_atom_of_the_slab_but_any_H_that_keeps_its_bond": "H, by 2.55 Å, with its neighbours 1 Mo at 1.75 Å", "adatom's_Bader_charge_e": 0.95, "adatom's_Hirshfeld_moment_muB": 3.68, "cell's_moment_muB": 4.0, "highest_filled_and_lowest_empty_level_at_the_sampled_k_points_from_the_vacuum_eV": {"r²SCAN+rVV10": [-4.86, -2.03], "HSE06+D3(BJ)": [-5.29, -1.7]}, "atoms_around_the_adatom_A": "Mo 0.00 0.00 0.00; H 0.62 -0.72 1.47; C -2.06 -0.64 -0.25; O -0.84 0.86 -2.04; H -2.67 -0.06 0.45; H -2.21 -1.70 -0.04; H 2.68 0.81 -0.11; Si -2.19 -0.13 -1.98; H 2.00 2.40 -0.55; H 1.15 -3.11 0.41; C 2.85 1.73 -0.69; O 0.26 -2.42 -2.45; Si 0.12 1.63 -3.11; O 1.57 0.93 -3.08; O -2.00 -1.30 -3.09; Si 3.04 1.30 -2.49; Si 1.57 -3.27 -2.00; O 0.27 3.17 -2.66; C 1.39 -3.92 -0.29; O 2.86 -2.29 -2.01"}, "rearranged structure": {"energy_over_the_lowest_site_eV": -0.149, "nearest_neighbours_A": "1 H at 1.69, 1 H at 1.71, 2 C at 2.13", "height_over_the_clean_slab's_outermost_atom_A": -0.3, "most_displaced_atom_of_the_slab_but_any_H_that_keeps_its_bond": "H, by 2.71 Å, with its neighbours 1 Mo at 1.69 Å", "adatom's_Bader_charge_e": 1.5, "adatom's_Hirshfeld_moment_muB": 1.85, "cell's_moment_muB": 2.0, "highest_filled_and_lowest_empty_level_at_the_sampled_k_points_from_the_vacuum_eV": {"r²SCAN+rVV10": [-5.14, -2.81]}, "atoms_around_the_adatom_A": "Mo 0.00 0.00 0.00; H 1.12 1.25 -0.17; H -0.14 0.03 1.70; C -1.95 0.66 -0.54; C 1.06 -1.81 -0.37; H -2.02 1.35 0.32; H 1.85 -1.76 0.39; O 0.33 -0.57 -2.60; H -2.70 -0.12 -0.39; H 0.48 -2.72 -0.20; Si 1.60 -1.51 -2.09; H -1.64 -2.58 -0.31; Si -2.08 1.55 -2.14; O -0.84 2.61 -2.13; O 2.94 -0.61 -2.10; Si -0.92 -0.72 -3.64; O -1.95 0.47 -3.34; C -2.53 -2.96 -0.80; H -3.33 -2.23 -0.67; H 3.00 2.79 -0.16"}}, "clean_surface": {"band_edges_on_a_Γ_centred_2x2_mesh_from_the_vacuum_eV": {"r²SCAN+rVV10": [-7.33, -0.64], "HSE06+D3(BJ)": [-8.13, -0.72]}, "the_same_at_the_k_points_of_the_adatom's_runs,_which_can_miss_the_edges": {"r²SCAN+rVV10": [-7.33, -0.64], "HSE06+D3(BJ)": [-8.13, -0.72]}}, "free_atom": {"moment_muB": {"r²SCAN+rVV10": 6.0, "rev-vdW-DF2": 6.0, "PBEsol": 6.0, "HSE06+D3(BJ)": 6.0}}, "notes_on_the_results": {"doubts": ["The search in r²SCAN+rVV10 stopped at its limit of paths or time, with rival routes untraced, so a barrier may be too high.", "The search met a structure in which the atom has gone beneath the surface, or displaced or reacted with its atoms, and which is 0.15 eV lower in r²SCAN+rVV10. So any barriers are those of a metastable adatom, and the barrier to that structure, which wasn't calculated, may be lower.", "At the lowest site one C–H bond has gone from 1.09 to 3.18 Å, with that H 1.75 Å from the adatom. So the adsorption energy includes a partial or whole reaction with the surface, and a hop may break and remake such bonds."]}, "run_times": ["r²SCAN+rVV10 relaxation of a clean slab (128 atoms): 267 s on 16 vCPUs (Intel Xeon).", "search for sites and paths on the learned potential PET-MAD-S v1.6.0 (129 atoms): 9,546 s on 16 vCPUs (AMD EPYC).", "r²SCAN+rVV10 single points that steer the search in the DFT code, 41 runs (129 atoms): 167 to 1,427 s each on 16 vCPUs (AMD EPYC, AMD EPYC 9755, Intel Xeon, Intel Xeon 6975P-C, Intel Xeon Platinum 8175M, Intel Xeon Platinum 8488C).", "search for sites and paths on the learned potential PET-MAD-S v1.6.0, corrected to the DFT points so far, 12 runs (129 atoms): 6,894 to 11,274 s each on 16 vCPUs (AMD EPYC, Intel Xeon).", "r²SCAN+rVV10 points that settle a minimum, and its search for lower states, in the DFT code, 11 runs (129 atoms): 815 to 4,239 s each on 16 vCPUs (AMD EPYC, AMD EPYC 9755, Intel Xeon, Intel Xeon Platinum 8375C).", "r²SCAN+rVV10 points that settle a saddle, and its search for lower states, in the DFT code, 18 runs (129 atoms): 262 to 1,356 s each on 16 vCPUs (AMD EPYC, AMD EPYC 9755, Intel Xeon, Intel Xeon 6975P-C).", "r²SCAN+rVV10 single points that steer the search in the DFT code, 24 runs (129 atoms): 14 to 25 s each on one H100.", "r²SCAN+rVV10 points that settle a minimum, and its search for lower states, in the DFT code, 9 runs (129 atoms): 48 to 124 s each on one H100.", "r²SCAN+rVV10 points that settle a saddle, and its search for lower states, in the DFT code, 6 runs (129 atoms): 40 to 62 s each on one H100.", "search for sites between the caps, on the learned potential PET-MAD-S v1.6.0 (129 atoms): 350 s on 16 vCPUs (AMD EPYC).", "search for sites between the caps, on the learned potential PET-OMat-S v1.0.0 (129 atoms): 536 s on 16 vCPUs (AMD EPYC).", "r²SCAN+rVV10 single point of a clean slab, with the search for lower states, in the DFT code (128 atoms): 284 s on 16 vCPUs (Intel Xeon).", "r²SCAN+rVV10 states of a free atom in the DFT code (1 atoms): 34 s on 8 vCPUs (AMD EPYC).", "r²SCAN+rVV10 single point of a clean slab, for its band edges, in the DFT code (128 atoms): 7 s on one H200.", "rev-vdW-DF2 relaxation of a clean slab, 2 runs (128 atoms): 13 to 22 s each on one H100.", "rev-vdW-DF2 points that settle a minimum, and its search for lower states, in the DFT code, 2 runs (129 atoms): 47 to 58 s each on one H100.", "PBEsol relaxation of a clean slab, 2 runs (128 atoms): 12 to 17 s each on one H100.", "PBEsol points that settle a minimum, and its search for lower states, in the DFT code, 2 runs (129 atoms): 52 to 66 s each on one H100.", "rev-vdW-DF2 single point of a clean slab, with the search for lower states, in the DFT code (128 atoms): 14 s on one H100.", "rev-vdW-DF2 states of a free atom in the DFT code (1 atoms): 24 s on 8 vCPUs (AMD EPYC).", "PBEsol single point of a clean slab, with the search for lower states, in the DFT code (128 atoms): 16 s on one H100.", "PBEsol states of a free atom in the DFT code (1 atoms): 13 s on 8 vCPUs (AMD EPYC).", "HSE06+D3(BJ) single point of a clean slab, with the search for lower states, in the DFT code (128 atoms): 41 s on one H100.", "HSE06+D3(BJ) states of a free atom in the DFT code (1 atoms): 25 s on 8 vCPUs (AMD EPYC).", "HSE06+D3(BJ) single point of a clean slab, for its band edges, in the DFT code (128 atoms): 12 s on one H100.", "HSE06+D3(BJ) single points, with the search for lower states, in the DFT code (129 atoms): 48 s on one H100."]}